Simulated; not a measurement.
{"step": "CH3CH2I* → CH2CH2I* + H*", "covered_by": "PF3*, 3 in the cell, or 2.9 a nm²", "face": "Ir(111)", "about": "Part of a network of reactions for the thermal atomic layer deposition of Ir on itself. The slab was cut from the crystal at rev-vdW-DF2's lattice (a = 3.859 Å), and is 11.1 Å thick, with its lowest 67% of atoms held. In rev-vdW-DF2's tests of this slab with Cl, CO and an adatom, a finer k-mesh than the energies' moved an energy of adsorption by up to 0.02 eV (1.0%), a wider cell (where the site was the same) by 0.05 eV (2.3%), and more held layers by 0.06 eV (2.9%), where the percentages are of those energies' mean size.", "method": "Plane-wave PAW DFT in our DFT code. rev-vdW-DF2 made the structures and vibrations, from starts that learned potentials proposed, and r²SCAN+rVV10, optB88-vdW and RPBE are single points on those structures. optB88-vdW is close kin to rev-vdW-DF2, so their agreement shows little. RPBE has no dispersion, so it binds large fragments too weakly, to the slab and to each other. A star marks what is adsorbed. Energies are electronic, with no zero-point energy unless they say so. PET-MAD ran with D3 dispersion. The slab is Ir96, with its lowest 64 atoms held, in a cell of 1.03 nm² by 30 Å, with a dipole correction. Its k-mesh is 2×2 shifted for structures and 3×3 shifted for energies, which are extrapolated from a Gaussian smearing of 0.2 eV. Each energy had a search for lower electronic states. rev-vdW-DF2's also tested for a magnet, and the other methods have spin only where it found one. In a bond or a structure the slab's atoms are marked (s) and the layer's (l), and z is from the slab's highest atom under the layer alone. Atoms count as bonded within 1.22 times the sum of their covalent radii plus 0.1 Å, and hollows of different stacking aren't told apart. Wavenumbers are with the slab held still, so by the reduced mass the stretch of a bond to one of its atoms is too low, by up to about half where that atom is much the lighter. The layer is held still too, so the stretch of a heavy atom's bond to one of its light atoms can be several times too low. The layer's copies are spectators, and whatever the equation names is added to them. Every structure has that same count, which stay whole on the slab but are arranged anew, and its energy is taken against the layer alone, as its own search arranged it, which needn't be the lowest way. What is added can squeeze the spectators into the rest of a small cell, which can cost more than on a wide face at this coverage. Only a metal atom that is added, bare or in a complex, may bond to spectators, and not if one of its ligands is their like. Any other bond to one counts as another species, and so as another step. Whether such a layer would form, or last at a process's temperature, isn't tested here. Each reactant and product is at its lowest found, in a cell of its own with the whole layer.", "the_layer_alone_in_rev-vdW-DF2": {"copies_by_their_bonds": {"P to 1 Ir": 3}}, "search": "The learned potential PET-MAD began 18 scans and 40 guesses with the bonds half made, tried tops in 112 further arrangements of the spectators, and refined the lowest. DFT tried 3 of its lowest paths, and a lower one may exist. Moves between sites, of the spectators too, are taken to be faster than the step.", "known_errors": ["Against 15 barriers of small molecules on Ru, Rh, Ir and NiAl, derived from measurements (three are those of functionals that match molecular beams, one of them RPBE), the mean absolute error was 0.41 eV (46% of the mean size) in rev-vdW-DF2, 0.50 (55%) in r²SCAN+rVV10, 0.35 (39%) in optB88-vdW and 0.16 (18%) in RPBE. On average rev-vdW-DF2 put the 7 from the gas 0.56 eV (77%) too low, the 5 splittings on the surface 0.29 eV (31%) too low and the 3 recombinations 0.28 eV (22%) too high. In rev-vdW-DF2, 29 differences between them of over 0.2 eV (0.87 on average) were 58% off, and 86% had the right sign. So rev-vdW-DF2 missed our pass mark (0.2 eV and 25%, with differences under 50% off and 85% right in sign). RPBE met it. Trends between faces are barely tested. No measured case had a halogen, a precursor or a large ligand, or was on Mo or a silicide.", "That check is of clean faces. Among spectators only two values were checked, water's binding among O on Ru and CO's barrier to burning among O on Rh (with 0.44 of a layer, against the measured 0.5), and the mean absolute error was 0.18 eV (20% of the mean size) in rev-vdW-DF2, 0.33 (37%) in r²SCAN+rVV10, 0.18 (21%) in optB88-vdW and 0.27 (30%) in RPBE. These are too few for a pass.", "A lower arrangement may exist. A fragment that is no step's reactant has seldom had such a start.", "Of 161 random states and tops on covered faces, a search twice as long from another seed found one lower by over 0.1 eV for 29 (18%), by 1.12 eV at most, and only a higher one for 25. It found one for 1 of the 2 that had none.", "In 14 random cases with no spin in the narrower cells, VASP's r²SCAN+rVV10 gave the saddles' heights over their two ends within 0.008 eV of this program's on average (1.0% of their mean size), and 0.04 eV at worst."], "outcome": "The top is a saddle that was converged on DFT's forces, with a negative curvature along its mode. DFT relaxations from its two sides gave the structures before and after it. Those could stop at 0.05 eV/Å, so either may be a shelf and no true minimum.", "top_above_the_reactants_eV": {"covered": {"rev-vdW-DF2": 1.06, "r²SCAN+rVV10": 0.95, "optB88-vdW": 1.21, "RPBE": 1.69, "range": "0.74 eV, 60% of their mean size (0.26 eV without RPBE)"}, "clean": {"rev-vdW-DF2": 0.22, "r²SCAN+rVV10": 0.23, "optB88-vdW": 0.24, "RPBE": 0.29}}, "top_above_the_free_molecule_eV": {"covered": {"rev-vdW-DF2": -0.18, "r²SCAN+rVV10": -0.46, "optB88-vdW": -0.13, "RPBE": 1.44, "range": "1.90 eV, 344% of their mean size (0.33 eV without RPBE)", "signs": "differ, but only by RPBE's"}, "clean": {"rev-vdW-DF2": -0.96, "r²SCAN+rVV10": -1.19, "optB88-vdW": -0.9, "RPBE": 0.14}}, "top_above_the_products_eV": {"covered": {"rev-vdW-DF2": 0.98, "r²SCAN+rVV10": 1.03, "optB88-vdW": 0.99, "RPBE": 0.97, "range": "0.06 eV, 6% of their mean size (0.05 eV without RPBE)"}, "clean": {"rev-vdW-DF2": 0.36, "r²SCAN+rVV10": 0.48, "optB88-vdW": 0.38, "RPBE": 0.18}}, "reaction_energy_eV": {"covered": {"rev-vdW-DF2": 0.08, "r²SCAN+rVV10": -0.09, "optB88-vdW": 0.22, "RPBE": 0.73, "range": "0.82 eV, 293% of their mean size (0.31 eV without RPBE)", "signs": "differ"}, "clean": {"rev-vdW-DF2": -0.15, "r²SCAN+rVV10": -0.26, "optB88-vdW": -0.14, "RPBE": 0.1}}, "rise_of_the_top_from_the_clean_face_eV": {"rev-vdW-DF2": 0.78, "r²SCAN+rVV10": 0.73, "optB88-vdW": 0.76, "RPBE": 1.3, "range": "0.57 eV, 64% of their mean size (0.05 eV without RPBE)", "signs": "agree"}, "rates": {"about": "By transition-state theory, at kT/h over the highest in free energy of the top and the two sides, with no tunnelling, diffusion or count of equivalent paths. Where two fragments meet, a constant is per site, and is to be multiplied by both coverages. The adsorbate's atoms vibrate harmonically on a rigid slab, with imaginary modes and those under 50 cm⁻¹ raised to that, which understates the entropy of what is loosely bound. They leave out the layer's own vibrations and the entropy of its arrangements.", "°C": [200, 300, 400], "forward": {"rev-vdW-DF2_zero_point_change_to_the_top_eV": -0.15, "rev-vdW-DF2_prefactor_over_the_top_at_300_°C_per_s": "4.9e+11", "log10_rate_constant_per_s": {"rev-vdW-DF2": [1.9, 3.7, 4.9], "r²SCAN+rVV10": [3.2, 4.7, 5.8], "optB88-vdW": [0.4, 2.4, 3.8], "RPBE": [-4.8, -1.9, 0.2], "range": [8.0, 6.6, 5.6], "range_without_RPBE": [2.8, 2.3, 2.0]}}, "backward": {"rev-vdW-DF2_zero_point_change_to_the_top_eV": -0.02, "rev-vdW-DF2_prefactor_over_the_top_at_300_°C_per_s": "8.5e+12", "log10_rate_constant_per_s": {"rev-vdW-DF2": [2.6, 4.5, 5.7], "r²SCAN+rVV10": [2.1, 4.0, 5.3], "optB88-vdW": [2.5, 4.4, 5.7], "RPBE": [2.8, 4.6, 5.8], "range": [0.7, 0.6, 0.5], "range_without_RPBE": [0.5, 0.5, 0.4]}}, "from_the_gas": {"about": "Of an ideal gas that is trapped at every collision, and then either leaves or takes this step, on 15 sites a nm². It assumes a free way to where the path begins, which may be a ready hole in the layer, so the real chance may be orders of magnitude lower.", "collisions_per_site_and_s_at_10_Pa": [6500.0, 5900.0, 5400.0], "log10_chance_per_collision_if_the_way_in_is_free": {"rev-vdW-DF2": [-1.9, -2.2, -2.5], "r²SCAN+rVV10": [0.0, -0.2, -0.5], "optB88-vdW": [-2.3, -2.6, -2.8], "RPBE": [-19.0, -16.4, -14.5], "range": [19.0, 16.2, 14.0], "range_without_RPBE": [2.3, 2.4, 2.3]}}}, "in_rev-vdW-DF2": {"apart": {"CH3CH2I*": "I to 1 Ir", "CH2CH2I*": "C to 1 Ir; I to 3 Ir", "H*": "H to 1 Ir"}, "along_the_path": {"before": {"eV_against_the_top_on_the_structures_mesh": -0.88, "parting_C1–H4_Å": 1.1, "bonded": "I to 2 Ir"}, "top": {"eV_against_the_top_on_the_structures_mesh": 0.0, "parting_C1–H4_Å": 1.47, "bonded": "C to 1 Ir; H to 1 Ir; I to 1 Ir"}, "after": {"eV_against_the_top_on_the_structures_mesh": -0.64, "parting_C1–H4_Å": 2.43, "bonded": "C to 1 Ir; H to 3 Ir; I to 1 Ir"}}, "at_the_top": {"bonds_to_the_slab_Å": {"C1–Ir(s)": [2.31], "H4–Ir(s)": [1.67], "I8–Ir(s)": [2.66]}, "own_bonds_Å": {"C1–H2": 1.1, "C1–H3": 1.11, "C1–C5": 1.5, "C5–H6": 1.1, "C5–H7": 1.1, "C5–I8": 2.2}, "bader_charge_e": 0.35, "bader_charges_e": {"C1": -0.12, "H2": 0.07, "H3": 0.06, "H4": 0.05, "C5": -0.13, "H6": 0.08, "H7": 0.05, "I8": 0.29}, "work_function_eV": {"the_layer_alone": 5.55, "with_it": 4.72}, "wavenumbers_cm-1": "874i 49 62 109 127 166 284 363 419 465 752 787 1008 1015 1099 1155 1199 1377 1398 1854 2920 2975 3005 3058", "to_the_nearest_spectators_Å": ["I8–F(l) 3.28", "I8–F(l) 3.49", "I8–P(l) 3.72"], "structure_Å": "C1 0.00 0.00 2.21; H2 0.12 -1.09 2.21; H3 0.94 0.40 2.64; H4 0.23 1.06 1.22; C5 -1.16 0.47 3.04; H6 -1.39 1.53 2.94; H7 -1.06 0.19 4.10; I8 -3.01 -0.54 2.40; Ir(s) -0.25 0.13 -0.08; Ir(s) -3.01 0.13 -0.18; F(l) -6.00 -1.73 3.01; F(l) -2.09 -3.85 3.01; P(l) -4.57 2.83 2.14"}}, "doubts": ["The barrier to getting through the layer from the gas has no estimate here, and may be what limits this step."], "run_times": ["a search for a fragment's layers with the learned potential PET-MAD (128 atoms): 2,328 s on 16 vCPUs (AMD EPYC).", "anneals by molecular dynamics, and relaxations with a learned potential, and not DFT (108 atoms): 124 s on one shared H100.", "relaxations with a learned potential, and not DFT (108 atoms): 2 s on one shared H100.", "rev-vdW-DF2 relaxation of a slab in our DFT code, 4 runs (108 atoms): 72 to 129 s each on 16 vCPUs (AMD EPYC).", "rev-vdW-DF2 single point on a slab in our DFT code, with a search for lower electronic states, 4 runs (108 to 116 atoms): 66 to 2,106 s each on 16 vCPUs (AMD EPYC, Intel Xeon).", "a search for a fragment's poses with the learned potential PET-MAD (104 atoms): 431 s on 16 vCPUs (AMD EPYC).", "a search for a step's saddles with the learned potential PET-MAD, 2 runs (104 to 116 atoms): 778 to 1,737 s each on 16 vCPUs (AMD EPYC).", "a search for a fragment's poses among spectators with the learned potential PET-MAD (116 atoms): 560 s on 16 vCPUs (Intel Xeon).", "rev-vdW-DF2 search for a saddle and its ends in our DFT code, with the learned potential PET-MAD choosing the steps (116 atoms): 3,268 s on 16 vCPUs (Intel Xeon).", "r²SCAN+rVV10 single point on a slab in our DFT code, with a search for lower electronic states, 2 runs (108 to 116 atoms): 368 to 377 s each on 16 vCPUs (Intel Xeon).", "optB88-vdW single point on a slab in our DFT code, with a search for lower electronic states, 2 runs (108 to 116 atoms): 111 to 170 s each on 16 vCPUs (AMD EPYC, Intel Xeon).", "RPBE single point on a slab in our DFT code, with a search for lower electronic states, 2 runs (108 to 116 atoms): 60 to 150 s each on 16 vCPUs (AMD EPYC, Intel Xeon).", "rev-vdW-DF2 force constants of an adsorbate by finite differences in our DFT code, 2 runs (116 atoms): 889 to 1,433 s each on 16 vCPUs (Intel Xeon)."]}